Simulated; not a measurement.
{"property": "how strain changes a hop's barrier", "host": "fcc Rh", "formula": "Rh", "defect": "Ru on a site of Rh paired with a vacancy of Rh", "symbol": "Ru_Rh–v_Rh", "method": "Plane-wave PAW DFT, in a supercell of 108 sites with 4×4×4 k-points, Methfessel–Paxton smearing of 0.2 eV and the defect's own symmetry, at 0 K and without vibrations, dispersion or spin–orbit coupling. The starts are the lowest form and the highest saddle of the lowest path for long-range travel that a search with elastic bands had found in r²SCAN, without strain and with an older build. That path keeps the vacancy within 3.9 Å of the guest. PBEsol relaxed the atoms to 0.005 eV/Å without strain, and to 0.01 at each strain of the series. The saddle, to twice those forces, came from a minimum-mode search on 2×2×2 k-points that tested its curvature and order once but not its ends, and was mostly followed by relaxations across that mode and our own Newton steps along it. r²SCAN and RPBE each moved the atoms again, without strain. Each method has its own lattice and elastic constants, and its cutoff's middle is 390 eV in PBEsol, 450 eV in r²SCAN and 390 eV in RPBE. Each relaxed cell was searched for lower electronic states of that symmetry. A strained one starts from the unstrained structure and magnetic order, so another form may come lower under strain. Dipoles come from the stress less the perfect supercell's, averaged over the defect's own symmetry.", "known_error": "This kind missed its check against measurements. The main methods missed five measured migration volumes, all small and four of them in metals, by 93% of their mean size on average, and one in its sign. PBEsol came within 15% on average of ten activation volumes of diffusion in Cu, Ag, Au and Al, but those are mostly the vacancy's formation. Five interstitials' anisotropies at rest in bcc metals came within 4% on average, though four were measured only as one range. No compound or saddle's anisotropy was checked. The k-mesh suits the barrier and the migration volume, in which its error mostly cancels, but is coarse for each state's own relaxation volume and dipole. ", "definitions": "Strain and stress are positive in tension. The conventional cell's a lies along x and its b in the plane of x and y, and tensors are listed as xx, yy, zz, yz, xz and xy. The elastic dipole is minus the formation energy's slope in the strain, with the atoms' chemical potentials fixed. The relaxation volume is that energy's slope in the pressure, where 1 Å³ is 6.24 meV/GPa. It's the crystal's change of volume at a fixed number of sites. An atom's listed neighbours are only its nearest, and may leave out bonds that are over about a tenth longer. So these volumes and the series leave out the new site that a vacancy's atom may take elsewhere, which its formation volume and enthalpy would include. The barrier is the saddle's energy over the lowest form's, which needn't lie beside it, and leaves out the defect's formation. The migration dipole is the saddle's less the mean over the lowest form's orientations, and a positive migration volume means that pressure raises the barrier. Under biaxial strain the crystal is a film on the named plane with a free face, and under uniaxial stress a bar along the named direction with free sides, both by linear elasticity. Slopes are for the printed orientation under each equivalent plane or direction. The series takes at each sign the one that lowers the energy most, as if the defect could turn, and does so for the form and the saddle separately, so it gives the easiest copy of this hop, which needn't be enough for long-range travel. The barrier's slopes hold only while a strain splits the lowest form's orientations by less than kT.", "notes": ["Another form lay within 0.15 eV of the lowest, and could fall below it under strain.", "At a volume change of +1.5% in PBEsol, the saddle may have changed its form, as its spin moved.", "At a biaxial strain of +1% in PBEsol, the saddle may have changed its form, as its spin moved.", "At a biaxial strain of +2% in PBEsol, the saddle may have changed its form, as its spin moved.", "At a uniaxial strain of +1% in PBEsol, the saddle may have changed its form, as its spin moved.", "At some strains the program doubted the state or energy of the saddle (replaced_spins)."], "host_crystal": {"space_group": "Fm-3m", "a_b_c_Å": {"PBEsol": [3.78, 3.78, 3.78], "r²SCAN": [3.8, 3.8, 3.8], "RPBE": [3.853, 3.853, 3.853]}, "volume_per_atom_Å3": {"PBEsol": 13.5, "r²SCAN": 13.72, "RPBE": 14.3}, "bulk_modulus_GPa": {"PBEsol": 296, "r²SCAN": 282, "RPBE": 239}, "elastic_constants_in_PBEsol_GPa": {"C11": 473, "C12": 208, "C44": 214}}, "lowest_form": {"structure_in_PBEsol": {"point_group_within_0.04_Å": "4mm", "in_words": "One Ru has 12 Rh at 2.65 to 2.67 Å, and lies on a site of Rh, which in the perfect crystal has 12 neighbours at a mean 2.67 Å. A site of Rh, which in the perfect crystal has 12 neighbours at a mean 2.67 Å, is empty, with 12 Rh at 2.63 Å from its middle.", "nearest_atoms_Å": ["Ru 1.88 0.00 0.00", "Rh -0.01 1.85 0.00", "Rh -0.01 0.00 1.85", "Rh -3.74 1.86 0.00", "Rh -3.74 0.00 1.86", "Rh -1.88 1.86 1.86", "Rh -0.01 -1.85 0.00", "Rh -0.01 0.00 -1.85", "Rh -3.74 -1.86 0.00", "Rh -1.88 -1.86 1.86", "Rh -3.74 0.00 -1.86", "Rh -1.88 1.86 -1.86", "Rh -1.88 -1.86 -1.86", "Rh 1.90 1.88 1.88", "Rh 1.90 -1.88 1.88", "Rh 1.90 1.88 -1.88", "Rh 1.90 -1.88 -1.88", "Rh 3.78 1.88 0.00", "Rh 3.78 0.00 1.88", "Rh 3.78 -1.88 0.00"]}, "Bader_charges_and_volumes_in_PBEsol": "Ru +0.22 e and 13.2 Å³", "elastic_dipole_eV": {"PBEsol": [-9.2, -9.2, -9.2, 0.0, 0.0, 0.0], "r²SCAN": [-9.2, -9.1, -9.1, 0.0, 0.0, 0.0], "RPBE": [-7.8, -7.8, -7.8, 0.0, 0.0, 0.0]}, "relaxation_volume_Å3": {"PBEsol": -5.0, "r²SCAN": -5.2, "RPBE": -5.3}}, "saddle": {"structure_in_PBEsol": {"point_group_within_0.04_Å": "mmm", "in_words": "One Ru lies between the sites, with 4 Rh at 2.43 Å. A site of Rh, which in the perfect crystal has 12 neighbours at a mean 2.67 Å, is empty, with 11 Rh at 2.57 to 2.77 Å from its middle. A second has the same distances.", "nearest_atoms_Å": ["Ru 0.00 0.00 0.00", "Rh 0.97 -0.97 2.01", "Rh -0.97 0.97 2.01", "Rh 0.97 -0.97 -2.01", "Rh -0.97 0.97 -2.01", "Rh -2.75 0.89 0.00", "Rh -0.89 2.75 0.00", "Rh 2.75 -0.89 0.00", "Rh 0.89 -2.75 0.00", "Rh -2.81 -0.96 1.88", "Rh 0.96 2.81 1.88", "Rh 2.81 2.81 0.00", "Rh -2.81 -2.81 0.00", "Rh 2.81 0.96 1.88", "Rh -0.96 -2.81 1.88", "Rh -2.81 -0.96 -1.88", "Rh 0.96 2.81 -1.88", "Rh 2.81 0.96 -1.88", "Rh -0.96 -2.81 -1.88"]}, "change_in_the_cell's_moment_μB": {"PBEsol": 0.0, "r²SCAN": 2.5, "RPBE": 1.7}, "guest's_moment_μB": {"PBEsol": 0.0, "r²SCAN": 1.7, "RPBE": 1.1}, "Bader_charges_and_volumes_in_PBEsol": "Ru +0.30 e and 15.9 Å³", "elastic_dipole_eV": {"PBEsol": [-8.0, -8.0, 4.1, 0.0, 0.0, 1.2], "r²SCAN": [-6.6, -6.6, 5.8, 0.0, 0.0, 1.2], "RPBE": [-6.3, -6.3, 4.9, 0.0, 0.0, 1.3]}, "relaxation_volume_Å3": {"PBEsol": -2.1, "r²SCAN": -1.4, "RPBE": -1.7}}, "hop": {"largest_moves_between_its_ends": "Ru by (1.9, 1.9, 0.0) Å", "barrier_eV": {"PBEsol": 2.36, "r²SCAN": 2.08, "RPBE": 2.05}, "migration_dipole_eV": {"PBEsol": [1.2, 1.2, 13.3, 0.0, 0.0, 1.2], "r²SCAN": [2.5, 2.5, 14.9, 0.0, 0.0, 1.2], "RPBE": [1.6, 1.6, 12.7, 0.0, 0.0, 1.3]}, "migration_volume_Å3": {"PBEsol": 2.8, "r²SCAN": 3.8, "RPBE": 3.5}, "slopes_of_the_barrier": {"meV_per_%_of_biaxial_strain": {"(1 1 1), (1 1 -1)": {"PBEsol": -65, "r²SCAN": -84, "RPBE": -65}, "(1 -1 -1), (1 -1 1)": {"PBEsol": -90, "r²SCAN": -109, "RPBE": -92}}, "meV_per_%_of_strain_under_uniaxial_stress": {"[1 0 0], [0 1 0]": {"PBEsol": 32, "r²SCAN": 28, "RPBE": 27}, "[0 0 1]": {"PBEsol": -125, "r²SCAN": -134, "RPBE": -118}}}, "classical_rates_with_an_assumed_prefactor_of_1e13_per_s": {"at_400_°C": {"log10_of_hops_per_s": {"PBEsol": -4.7, "r²SCAN": -2.5, "RPBE": -2.3}, "factor_at_1_GPa_of_pressure": {"PBEsol": 0.74, "r²SCAN": 0.67, "RPBE": 0.68}, "range_of_the_methods_in_decades": 2.3}}}, "agreement_of_the_methods": "Each of the defect's volumes and slopes has 3 methods. Of the 7 that aren't close to zero, they agree on every sign, and their range is a median 18% of the largest size.", "series_in_PBEsol": {"hydrostatic_pressure": {"volume_change_%": [-1.5, 0.0, 1.5], "pressure_GPa": [4.63, 0.0, -4.26], "lowest_form": {"mean_distance_from_Ru_to_its_12_nearest_Rh_Å": [2.647, 2.659, 2.672], "mean_distance_from_an_empty_site_of_Rh_to_its_neighbours_Å": [2.617, 2.634, 2.651]}, "saddle": {"mean_distance_from_Ru_to_its_4_nearest_Rh_Å": [2.419, 2.43, 2.443], "mean_distance_from_an_empty_site_of_Rh_to_its_neighbours_less_any_that_has_left_its_site_Å": [2.665, 2.68, 2.696]}, "barrier_eV": [2.438, 2.359, 2.275]}, "biaxial_strain_on_(1 1 1)_unless_another_is_named": {"strain_%": [-2.0, -1.0, 0.0, 1.0, 2.0], "stress_GPa": [-14.8, -6.96, 0.0, 6.14, 11.53], "volume_change_per_unit_strain": 1.47, "lowest_form": {"mean_distance_from_Ru_to_its_12_nearest_Rh_Å": [2.634, 2.647, 2.659, 2.671, 2.684], "mean_distance_from_an_empty_site_of_Rh_to_its_neighbours_Å": [2.602, 2.618, 2.634, 2.651, 2.668]}, "saddle": {"plane": ["(1 1 1)", "(1 1 1)", null, "(1 -1 -1)", "(1 -1 -1)"], "mean_distance_from_Ru_to_its_4_nearest_Rh_Å": [2.404, 2.417, 2.43, 2.441, 2.453], "mean_distance_from_an_empty_site_of_Rh_to_its_neighbours_less_any_that_has_left_its_site_Å": [2.649, 2.664, 2.68, 2.695, 2.709]}, "barrier_eV": [2.437, 2.411, 2.359, 2.257, 2.144]}, "uniaxial_stress_along_[1 0 0]_unless_another_is_named": {"strain_%": [-1.0, 0.0, 1.0], "stress_GPa": [-3.49, 0.0, 3.43], "volume_change_per_unit_strain": 0.39, "lowest_form": {"mean_distance_from_Ru_to_its_12_nearest_Rh_Å": [2.656, 2.659, 2.662], "mean_distance_from_an_empty_site_of_Rh_to_its_neighbours_Å": [2.629, 2.634, 2.638]}, "saddle": {"direction": ["[1 0 0]", null, "[0 0 1]"], "mean_distance_from_Ru_to_its_4_nearest_Rh_Å": [2.431, 2.43, 2.443], "mean_distance_from_an_empty_site_of_Rh_to_its_neighbours_less_any_that_has_left_its_site_Å": [2.676, 2.68, 2.684]}, "barrier_eV": [2.321, 2.359, 2.227]}}, "run_times": ["PBEsol relaxation and search for lower states of the perfect supercell, in the DFT code (108 atoms): 56 s on 32 vCPUs (AMD EPYC).", "PBEsol relaxation and search for lower states, in the DFT code (107 atoms): 569 s on 32 vCPUs (Intel Xeon).", "PBEsol relaxations and searches for lower states under strain of the perfect supercell, in the DFT code, 5 runs (108 atoms): 118 to 421 s each on 32 vCPUs (AMD EPYC).", "PBEsol relaxations and searches for lower states under strain, in the DFT code, 3 runs (107 atoms): 786 to 1,535 s each on 32 vCPUs (AMD EPYC, Intel Xeon).", "PBEsol saddle search, in the DFT code (107 atoms): 635 s on 32 vCPUs (Intel Xeon).", "PBEsol saddle search and search for lower states, in the DFT code (107 atoms): 365 s on 32 vCPUs (AMD EPYC).", "PBEsol saddle searches and searches for lower states under strain, in the DFT code, 3 runs (107 atoms): 847 to 2,777 s each on 32 vCPUs (AMD EPYC, Intel Xeon).", "r²SCAN relaxation and search for lower states of the perfect supercell, in the DFT code (108 atoms): 114 s on 32 vCPUs (AMD EPYC).", "r²SCAN relaxation and search for lower states, in the DFT code (107 atoms): 900 s on 32 vCPUs (AMD EPYC).", "r²SCAN saddle search and search for lower states, in the DFT code (107 atoms): 1,240 s on 32 vCPUs (Intel Xeon).", "RPBE relaxation and search for lower states of the perfect supercell, in the DFT code (108 atoms): 70 s on 32 vCPUs (AMD EPYC).", "RPBE relaxation and search for lower states, in the DFT code (107 atoms): 448 s on 32 vCPUs (Intel Xeon).", "RPBE saddle search and search for lower states, in the DFT code (107 atoms): 464 s on 32 vCPUs (Intel Xeon)."]}